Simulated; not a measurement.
{"formula": "ScInS2", "space_group": "R3m", "property": "electronic permittivity and Born charges", "method": {"name": "HSE06 perturbation theory, with the ions held, on the structure from r²SCAN", "program": "dft", "known_error": "In our tests of HSE06 on 19 crystals without moments, the electronic permittivity was typically 2% from the measured one, and at worst 35% too low."}, "notes": ["Those differ slightly, which adds to the error of any difference between the runs, and can by itself fail a check.", "The indices and the reflectance, at normal incidence, hold well below the gap and above the vibrations, and the polarisability is by Clausius and Mossotti's relation. A single permittivity is a mean over directions, and the single index and the reflectance follow from the mean electronic permittivity. The principal indices are listed lowest first, and the birefringence is their spread.", "Tensors have x along a and y in the plane of a and b, and a Born tensor is that of the atom at its site's listed position, with a row for each direction of the field. An element's sites are numbered in the structure's order.", "The structure's stability wasn't tested in HSE06."], "caution": "Some of these results are doubtful; see the notes after them.", "values": {"electronic_permittivity": 9.15, "refractive_index": 3.03, "principal_refractive_indices": [2.989, 2.989, 3.098], "birefringence": 0.109, "reflectance_below_the_gap": 0.253, "electronic_polarisability_Å3_per_formula_unit": 15.9, "electronic_permittivity_tensor": [[8.93, 0, 0], [0, 8.93, 0], [0, 0, 9.6]], "born_charges_e": [{"site": "Sc", "mean": 3.85, "tensor": [[4.22, 0, 0], [0, 4.22, 0], [0, 0, 3.11]]}, {"site": "In", "mean": 2.6, "tensor": [[1.96, 0, 0], [0, 1.96, 0], [0, 0, 3.87]]}, {"site": "S1", "mean": -3.17, "tensor": [[-2.97, 0, 0], [0, -2.97, 0], [0, 0, -3.55]]}, {"site": "S2", "mean": -3.28, "tensor": [[-3.21, 0, 0], [0, -3.21, 0], [0, 0, -3.43]]}]}, "structure": {"cell": {"a": 3.733, "c": 22.582}, "sites": [["Sc", "3a", 0, 0, 0], ["In", "3a", 0, 0, 0.1703], ["S", "3a", 0, 0, 0.396], ["S", "3a", 0, 0, 0.6016]], "relaxed_in": "r²SCAN", "starting_structure": "a calculated one from the Alexandria database"}, "ground_state": {"method": "r²SCAN", "program": "dft", "energy_above_hull_meV_per_atom": 57, "magnetic_order": "none"}, "notes_on_the_results": {"notes": ["Where the gap without exact exchange is narrow or closed, as it is here, HSE06's electronic permittivity can be far off.", "The remaining notes are on the crystal's structure and ground state.", "Another structure of this formula, one built by analogy with a form of TlScS₂, in space group P6_3/mmc, lies 15 meV per atom below the crystal.", "At its size, the gap in r²SCAN is typically 20 to 40% too narrow, by our tests, and can be under half the real one."]}, "run_times": {"this_property": ["HSE06 single point (4 atoms, 64 k-points): 8 s on 16 vCPUs (AMD EPYC).", "HSE06 DFPT permittivity and Born charges with their ground state (4 atoms, 64 k-points): 4.8 min on 16 vCPUs (AMD EPYC).", "HSE06 DFPT permittivity and Born charges with their ground state (4 atoms, 256 k-points, 256-point k-mesh for the field's response in a reduced basis, 3,200-point k-mesh for the sum of the electric susceptibility, 48-point k-mesh for the exact exchange in that response): 9.7 min on 32 vCPUs (AMD EPYC).", "r²SCAN DFPT permittivity and Born charges with their ground state (4 atoms, 64 k-points): 29 s on 4 vCPUs (AMD EPYC).", "r²SCAN DFPT permittivity and Born charges with their ground state (4 atoms, 196 k-points, 784-point k-mesh for the density and further k-points of its own for the field's response): 59 s on 4 vCPUs (AMD EPYC).", "Together these used 6.6 vCPU-hours."]}}